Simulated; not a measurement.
{"material": "P-62m Pt₂Ge(10-10) on Fm-3m Ni(100)", "family": "joints between two conductors", "design": {"substrate": "Ni", "film": "Pt2Ge", "fit": 1}, "method": "One abrupt interface between two stoichiometric slabs in vacuum, at 0 K, with the film strained to the substrate. Indices are on the axes of each space group's standard setting. Each crystal was relaxed beforehand in r²SCAN+rVV10 in VASP. The learned potential PET-MAD ranked its faces and endings, and with D3 chose the arrangement, and but for magnetic metals and some other magnets set the film's thinning and inner displacements and each slab's far face, which DFT holds as they are. r²SCAN+rVV10 in our DFT code (PAW, 480 eV, dipole correction) relaxed up to 6 Å on each side of the interface, and the same atoms of each slab alone, for up to three pairs of endings. The values are those of the pair with the highest work of separation less the cost of its two cuts, which is the potential's less what the bare slabs gain in DFT.", "check_against_measurements": {"summary": "The works were compared with published values for 30 pairs. The 6 pairs of solid elements, whose values rest on estimated surface energies, were 0.27 J/m² off (root mean square), but the 24 of a metal on a carbide, nitride or boride, mostly measured as liquid drops and then raised by 28% (the median by which the solid metals' calculated surface energies exceed their liquids' measured surface tensions), were 1.3 J/m² too high on average, and their differences hardly beat predicting none (1.15 against 1.26 J/m²). The work functions of 41 faces, nearly all of elements, were 0.31 eV off, and 0.11 eV too low on average. Works between other compounds, and the distance, are unchecked. About a fifth of the library was added after this comparison: most of its magnets, ordered alloys and semimetals, every crystal of over 24 atoms, and those with Pr, Nd or a noble gas.", "properties": {"work of separation": {"bar": "missed, with an error in a change of 1.18 J/m², against a bar of 0.45 and 1.44 for predicting no change", "least_change_taken_as_resolved": "1.45 J/m²"}, "contact potential": {"bar": "missed, with an error in a change of 0.41 eV, against a bar of 0.30 and 0.82 for predicting no change", "least_change_taken_as_resolved": "0.45 eV"}}}, "warnings": ["Nothing tests how far the two crystals would react in time, or whether this interface could be grown. Other faces, endings or oxygen contents can give very different values."], "substrate": {"formula": "Ni", "space_group": "Fm-3m", "lattice_lengths_A": [3.469, 3.469, 3.469], "face": "(100)", "cells_in_the_ending": 1, "outer_planes_before_relaxing": "Ni, Ni at 1.7 Å", "bare_work_function_eV": 5.06}, "film": {"formula": "Pt2Ge", "space_group": "P-62m", "lattice_lengths_A": [6.712, 6.712, 3.548], "face": "(10-10)", "cells_in_the_ending": 1, "outer_planes_before_relaxing": "PtGe, Pt at 0.6 Å, Pt₂Ge at 2.2 Å", "on_the_relaxed_bare_face": "each element's outermost atom lies at a depth of 0.0 Å for Pt and 0.0 Å for Ge", "note": "The lattice lengths are the unstrained crystal's, and the bare levels the strained film's.", "bare_work_function_eV": 5.14}, "fit": "1 cell of Pt₂Ge(10-10) on 4 of Ni(100), with [0001] along [001], in 24.1 Å² and 46 atoms; the film is strained by +3.4% and −2.2% in the plane and −1.1% along its normal", "values": {"work_of_separation_J_per_m2": 4.24, "shortest_distance_across_A": 2.37, "contact_potential_eV": 0.07}, "standard_errors": {}, "definitions": {"work_of_separation_J_per_m2": "The energy to part the interface into two relaxed slabs, with the film still strained.", "shortest_distance_across_A": "The shortest distance between an atom of the substrate and one of the film.", "contact_potential_eV": "The film's work function less the substrate's, on the bare faces that join."}, "search": ["the learned potential PET-MAD, with D3's dispersion, relaxed 32 placings, and has a work of separation of 4.50 J/m² for this one", "Pt₂Ge ends, before relaxing and in one cell of its face, in PtGe, Pt at 0.6 Å, Pt₂Ge at 2.2 Å", "in the search, ferromagnetic Ni kept its bulk's structure throughout"], "other_endings": [], "bonding": "shortest distance across 2.37 Å (Ge–Ni, the film's atom first); contacts within 1.17 times their covalent radii and 0.7 Å of both atoms' shortest: Ge–Ni 16.6 per nm² at 2.37–2.78 Å, Pt–Ni 33.2 per nm² at 2.50–3.02 Å", "structure": {"cell_A": [[2.453, 2.453, 0.0], [-4.906, 4.906, 0.0], [0.0, 0.0, 35.84]], "symbols": "Ni Ni Ni Ni Ni Ni Ni Ni Ni Ni Ni Ni Ni Ni Ni Ni Ni Ni Ni Ni Ni Ni Ni Ni Ni Ni Ni Ni Pt Ge Pt Pt Pt Ge Pt Ge Pt Pt Ge Pt Pt Pt Ge Pt Ge Pt", "substrate_atoms": 28, "positions_from_the_learned_potential_A": [[-2.45, 2.45, 6.93], [-1.23, 3.68, 8.67], [-2.45, 2.45, 10.4], [-1.23, 3.68, 12.14], [-2.45, 2.45, 13.87], [-1.23, 3.68, 15.61], [-2.45, 2.45, 17.34], [-2.45, 4.91, 6.93], [-3.68, 3.68, 8.67], [-2.45, 4.91, 10.4], [-1.23, 6.13, 12.14], [-2.45, 4.91, 13.87], [-1.23, 6.13, 15.61], [-2.45, 4.91, 17.34], [0.0, 0.0, 6.93], [1.23, 1.23, 8.67], [0.0, 0.0, 10.4], [1.23, 1.23, 12.14], [0.0, 0.0, 13.87], [1.23, 1.23, 15.61], [0.0, 0.0, 17.34], [0.0, 2.45, 6.93], [-1.23, 1.23, 8.67], [0.0, 2.45, 10.4], [1.23, 3.68, 12.14], [0.0, 2.45, 13.87], [1.23, 3.68, 15.61], [0.0, 2.45, 17.34], [-1.42, 6.3, 28.91], [0.92, 1.51, 28.89], [-0.96, 3.39, 28.56], [1.6, 3.29, 27.21], [-2.89, 5.33, 26.75], [-0.24, 5.13, 26.97], [-0.72, 3.15, 25.33], [0.98, 1.5, 24.94], [-1.03, 5.92, 24.69], [-1.06, 1.06, 23.41], [-1.49, 3.91, 23.16], [-3.15, 5.6, 22.74], [-3.29, 3.29, 20.82], [-0.44, 2.9, 21.32], [-0.18, 0.19, 21.19], [-3.37, 5.83, 19.44], [-1.44, 3.9, 19.14], [-1.26, 1.26, 19.21]], "relaxed_positions_A": [[-2.45, 2.45, 6.93], [-1.23, 3.68, 8.67], [-2.45, 2.45, 10.4], [-1.23, 3.68, 12.14], [-2.44, 2.44, 13.87], [-1.22, 3.67, 15.58], [-2.49, 2.49, 17.3], [-2.45, 4.91, 6.93], [-3.68, 3.68, 8.67], [-2.45, 4.91, 10.4], [-1.23, 6.13, 12.14], [-2.46, 4.91, 13.87], [-1.24, 6.14, 15.58], [-2.43, 4.89, 17.26], [0.0, 0.0, 6.93], [1.23, 1.23, 8.67], [0.0, 0.0, 10.4], [1.23, 1.23, 12.14], [-0.01, 0.01, 13.87], [1.22, 1.23, 15.61], [0.03, -0.03, 17.38], [0.0, 2.45, 6.93], [-1.23, 1.23, 8.67], [0.0, 2.45, 10.4], [1.23, 3.68, 12.14], [0.01, 2.45, 13.86], [1.24, 3.67, 15.62], [0.01, 2.45, 17.33], [-1.41, 6.3, 28.92], [0.93, 1.51, 28.9], [-0.96, 3.39, 28.57], [1.6, 3.29, 27.22], [-2.89, 5.33, 26.76], [-0.23, 5.13, 26.98], [-0.71, 3.15, 25.34], [0.98, 1.5, 24.95], [-1.03, 5.92, 24.7], [-1.06, 1.06, 23.39], [-1.48, 3.91, 23.17], [-3.15, 5.6, 22.76], [-3.31, 3.31, 20.89], [-0.45, 2.91, 21.3], [-0.21, 0.21, 21.18], [-3.34, 5.8, 19.4], [-1.46, 3.91, 19.18], [-1.27, 1.27, 19.18]], "largest_force_eV_per_A": 0.059}, "run_times": ["structure search with the learned potential PET-MAD and D3 (46 atoms): 76 s on 16 vCPUs (AMD EPYC).", "r²SCAN+rVV10 relaxation of a slab in our DFT code, 3 runs (18 to 46 atoms): 60 to 328 s each on 16 vCPUs (AMD EPYC, Intel Xeon).", "r²SCAN+rVV10 single point of a slab in our DFT code, 3 runs (18 to 46 atoms): 28 to 343 s each on 16 vCPUs (AMD EPYC, Intel Xeon)."]}